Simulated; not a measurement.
{"formula": "ZrTi4In", "space_group": "Cmmm", "property": "plasma frequency and Fermi velocity", "method": {"name": "r²SCAN", "program": "The DFT code and BoltzTraP2 26.3.1", "known_error": "In our tests on 28 metals, its plasma frequencies missed the measured ones by 13% in the median and were mostly too high, most of all in the magnets Fe and FeSn, at 1.7 and 2.6 times the measured."}, "notes": ["BoltzTraP2 interpolated the bands from 318 irreducible k-points. The sums over the Fermi surface are at 300 K, without spin–orbit coupling. The plasma frequency is Drude's, unscreened. All electrons are taken to have one mean free path λ, which isn't calculated. Correlations that make electrons heavier are left out.", "These are the figures of the magnetic order that is given, and can change much with that order.", "The remaining notes are on the crystal's structure and ground state.", "r²SCAN can give a metal moments that are too large, or that the real one lacks, and can choose the wrong order."], "values": {"plasma_frequency_eV": 2.41, "rms_fermi_velocity_1e5_m_per_s": 2.16, "resistivity_times_mean_free_path_1e-16_ohm_m2": 19.8, "lowest_plasma_frequency_eV": 1.92, "highest_plasma_frequency_eV": 2.67, "resistivity_times_mean_free_path_along_best_axis_1e-16_ohm_m2": 15.8, "resistivity_times_mean_free_path_along_worst_axis_1e-16_ohm_m2": 35.2}, "structure": {"cell": {"a": 4.355, "b": 12.298, "c": 4.246}, "sites": [["Zr", "2a", 0, 0, 0], ["Ti", "4i", 0, 0.3221, 0], ["Ti", "4j", 0, 0.1723, 0.5], ["In", "2c", 0.5, 0, 0.5]], "relaxed_in": "r²SCAN", "starting_structure": "a calculated one from the Alexandria database"}, "ground_state": {"method": "r²SCAN", "program": "dft", "energy_above_hull_meV_per_atom": 35, "magnetic_order": "antiferromagnetic"}, "notes_on_the_results": {"notes": ["The plasma frequency is 2.67 eV along a, 2.56 along c and 1.92 along b, with a root mean square of 2.41. On their own k-mesh, these sums have 0.90 states per eV and atom at the Fermi level.", "The resistivity times λ is 15.8 × 10⁻¹⁶ Ω m² along a, 16.7 along c and 35.2 along b, with a harmonic mean of 19.8."]}, "run_times": {"this_property": ["r²SCAN single point with band energies, 3 runs (6 atoms, 768 k-points, spin-polarised): from 24 s (bands at 318 k-points) to 40 s (bands at 115 k-points) on 16 vCPUs, summing to 99 s.", "BoltzTraP2, band interpolation and Boltzmann transport, 2 runs (6 atoms, 10 bands): 5 s (115 irreducible k-points) and 6 s (318 irreducible k-points) on 4 vCPUs (AMD EPYC).", "Together these used 27 vCPU-minutes."]}}